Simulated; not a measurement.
{"material": "amorphous Si₄₆N₂₈H₁₄B₁₂ at 2.479 g/cm³", "family": "covalent amorphous films", "design": {"base": "Si", "second": "H", "second_percent": 14, "third": "B", "third_percent": 12, "fourth": "N", "fourth_percent": 28, "packing": 96}, "nominal_atomic_percent": {"B": 12.0, "H": 14.0, "N": 28.0, "Si": 46.0}, "method": "One cell of this glass, which learned potentials quenched from the melt and DFT then relaxed. One cell's values scatter about the glass's. Springs hindered gas molecules from forming while it was hot, and where there is Si they also hinder any O from bonding to C or H. The density is an input. So fast a quench leaves far more dangling bonds than a real film has, and the composition may really crystallise or unmix. VASP then calculated the cells in r²SCAN+rVV10 at one k-point, without spin. A cell counts as relaxed if no force is over 0.15 eV/Å. A learned potential proposes how the ions follow a strain or a field, and directions in which it slides are pinned. That can leave one cell's modulus a fifth too high. The moduli are Voigt's averages, an upper bound. Neighbours are counted within 0.4 Å of the sum of their covalent radii but not across four-membered rings, and their means are over the atoms other than hydrogen. The mean bond length averages each kind of bond's median, and leaves out bonds to hydrogen. The formation energy is from the elements' crystals and molecules, whose runs had their own cutoff and k-meshes, with no correction. The electrons' responses are plain r²SCAN's. The spectrum is of independent electrons on a finer mesh, with the empty bands raised by HSE06's shift. The index is at 633 nm, from ε∞ in a finite field, with that spectrum's dispersion. A defect's absorption can pull a cell's index below √ε∞.", "check_against_measurements": {"summary": "Against measurements on deposited films, at their measured densities, this method's mean error, and its root-mean-square error in a change, were: Young's modulus 15% high and 31% (9 cases, and 4 with no value); index 31% high and 76% (10 cases, and 7 with no value); dielectric constant κ 4% low and 23% (13 cases, and 1 with no value). Over amorphous materials of all sorts, they were 1% high and 2% for 50 bond lengths, and 1% high and 13% for 53 coordination numbers. The index did no better than predicting no change. No formation energy or thermal conductivity was compared.", "properties": {"Young's modulus": {"bar": "missed, with an error in a change of 31%, against a bar of 22% and 143% for predicting no change", "least_change_taken_as_resolved": "37%"}, "dielectric constant κ": {"bar": "missed, with an error in a change of 23%, against a bar of 15% and 40% for predicting no change", "least_change_taken_as_resolved": "27%"}, "mean bond length": {"bar": "missed, with an error in a change of 2.7% among films, against a bar of 2% and 22% for predicting no change", "least_change_taken_as_resolved": "4%"}, "mean coordination number": {"bar": "missed, with an error in a change of 13% (15% among films), against a bar of 10% and 69% for predicting no change", "least_change_taken_as_resolved": "17%"}}, "failed": {"refractive index": "an error in a change of 76%, against a bar of 3.5% and 18% for predicting no change"}}, "atoms_in_the_cell": {"B": 13, "H": 16, "N": 31, "Si": 51}, "density_g_per_cm3": 2.479, "youngs_modulus_gpa": 146.667, "mean_coordination": 3.6, "mean_bond_length_angstrom": 1.932, "formation_energy_ev_per_atom": -0.387, "pressure_gpa": 2.414, "bulk_modulus_gpa": 98.408, "shear_modulus_gpa": 58.592, "hse06_gap_between_levels_at_gamma_ev": 0.724, "failures": ["It gave no response to a field. Its ε∞ was very uneven or far too large, as a level in the gap can make it, and is left out."], "structure_from_the_learned_potential": {"cubic_cell_side_angstrom": 11.066, "positions_angstrom": {"B": [[0.964, 10.958, 10.585], [10.025, 7.359, 0.034], [0.018, 10.741, 1.748], [1.334, 6.523, 9.127], [5.236, 3.173, 9.686], [4.933, 1.612, 9.001], [1.662, 2.312, 3.644], [1.86, 5.546, 6.986], [4.628, 4.477, 8.777], [7.964, 4.137, 8.416], [9.01, 8.092, 8.985], [9.626, 5.667, 9.366], [9.73, 8.702, 2.157]], "H": [[3.989, 6.775, 5.701], [10.771, 3.001, 5.84], [7.747, 4.657, 0.318], [1.264, 7.509, 9.797], [8.441, 8.903, 8.33], [1.061, 1.31, 3.858], [10.301, 3.249, 2.941], [2.993, 5.885, 7.278], [0.239, 4.069, 4.259], [8.607, 1.466, 7.688], [1.078, 8.668, 3.377], [7.312, 3.199, 8.795], [7.355, 6.811, 0.307], [9.441, 5.062, 1.986], [1.678, 8.297, 0.803], [0.512, 9.868, 10.409]], "N": [[1.502, 1.34, 6.756], [0.099, 10.426, 4.926], [10.614, 6.477, 3.845], [10.06, 5.318, 6.239], [9.93, 9.968, 1.422], [1.718, 0.482, 9.495], [4.851, 2.5, 2.682], [9.281, 6.775, 8.478], [0.653, 0.576, 0.758], [9.265, 4.299, 9.081], [5.521, 3.226, 0.069], [10.391, 6.017, 10.545], [0.254, 3.288, 10.939], [7.408, 5.01, 7.406], [9.153, 8.695, 3.463], [2.955, 2.075, 0.328], [1.754, 5.79, 5.438], [9.426, 8.403, 10.302], [5.399, 7.229, 7.641], [0.906, 6.472, 7.777], [8.042, 6.555, 5.013], [10.249, 8.067, 6.106], [0.931, 5.471, 1.57], [1.928, 5.286, 9.807], [10.913, 2.208, 8.337], [2.416, 2.889, 4.73], [10.583, 10.571, 7.651], [1.544, 2.916, 2.372], [1.73, 4.08, 7.287], [3.556, 4.559, 1.479], [10.111, 7.515, 1.443]], "Si": [[2.35, 8.824, 7.071], [6.399, 7.064, 4.65], [0.632, 2.841, 6.95], [10.504, 6.05, 2.222], [6.023, 8.447, 2.893], [4.037, 7.815, 8.607], [1.015, 10.164, 3.49], [2.707, 3.827, 8.679], [8.967, 9.943, 11.017], [4.094, 10.13, 6.325], [10.128, 2.857, 9.688], [6.732, 10.876, 2.255], [7.726, 3.061, 4.72], [4.753, 1.28, 7.052], [8.16, 10.065, 3.937], [7.375, 10.148, 6.12], [4.158, 6.082, 0.944], [5.673, 5.441, 7.394], [0.691, 0.699, 8.122], [4.698, 8.794, 10.678], [0.116, 5.336, 4.934], [6.081, 7.305, 0.873], [9.826, 0.476, 4.765], [9.137, 0.298, 6.972], [0.149, 9.5, 6.402], [5.094, 5.108, 4.947], [10.385, 6.727, 7.193], [0.647, 4.974, 11.022], [6.91, 3.662, 1.028], [2.866, 1.54, 5.761], [8.332, 5.09, 5.925], [5.768, 8.441, 6.412], [3.034, 1.692, 9.681], [9.464, 7.497, 4.628], [2.713, 7.403, 5.249], [2.137, 4.571, 2.405], [6.399, 1.194, 5.438], [3.739, 8.563, 3.381], [9.352, 2.195, 3.298], [8.055, 1.658, 1.462], [5.115, 0.955, 3.416], [3.277, 10.776, 4.129], [8.694, 1.125, 10.359], [3.708, 5.87, 9.816], [6.028, 3.731, 3.245], [3.093, 8.146, 1.221], [6.522, 0.674, 9.605], [6.547, 10.091, 0.075], [2.853, 4.586, 4.582], [1.291, 2.189, 0.838], [4.194, 2.987, 1.137]]}}, "structure_relaxed_by_dft": {"cubic_cell_side_angstrom": 11.066, "positions_angstrom": {"B": [[0.983, 10.945, 10.577], [10.003, 7.349, 0.032], [0.04, 10.748, 1.749], [1.344, 6.539, 9.119], [5.229, 3.187, 9.67], [4.934, 1.609, 9.039], [1.666, 2.324, 3.668], [1.861, 5.562, 6.977], [4.582, 4.461, 8.752], [7.915, 4.159, 8.474], [9.013, 8.082, 8.97], [9.611, 5.648, 9.368], [9.739, 8.713, 2.164]], "H": [[3.995, 6.815, 5.711], [10.737, 2.995, 5.834], [7.831, 4.508, 0.38], [1.258, 7.511, 9.813], [8.485, 8.894, 8.279], [1.079, 1.327, 3.92], [10.243, 3.305, 2.903], [2.996, 5.882, 7.263], [0.241, 4.063, 4.241], [8.637, 1.511, 7.686], [1.114, 8.671, 3.349], [7.202, 3.308, 8.955], [7.356, 6.668, 0.176], [9.387, 5.052, 1.999], [1.668, 8.302, 0.745], [0.529, 9.853, 10.403]], "N": [[1.511, 1.372, 6.756], [0.141, 10.427, 4.945], [10.596, 6.483, 3.845], [10.06, 5.312, 6.233], [9.954, 9.969, 1.424], [1.754, 0.458, 9.49], [4.865, 2.494, 2.697], [9.269, 6.754, 8.47], [0.669, 0.561, 0.748], [9.253, 4.272, 9.08], [5.509, 3.252, 0.067], [10.344, 5.998, 10.564], [0.239, 3.274, 10.953], [7.381, 4.976, 7.407], [9.165, 8.726, 3.477], [2.943, 2.09, 0.33], [1.763, 5.814, 5.416], [9.412, 8.397, 10.295], [5.388, 7.236, 7.633], [0.914, 6.496, 7.767], [8.04, 6.582, 5.033], [10.262, 8.073, 6.118], [0.9, 5.474, 1.578], [1.885, 5.265, 9.801], [10.925, 2.197, 8.364], [2.449, 2.922, 4.735], [10.605, 10.581, 7.66], [1.528, 2.904, 2.392], [1.69, 4.098, 7.285], [3.538, 4.548, 1.489], [10.073, 7.513, 1.445]], "Si": [[2.37, 8.842, 7.072], [6.428, 7.156, 4.63], [0.589, 2.859, 6.96], [10.454, 6.046, 2.221], [6.043, 8.379, 2.744], [3.999, 7.781, 8.601], [1.04, 10.164, 3.499], [2.684, 3.799, 8.66], [8.975, 9.946, 11.005], [4.085, 10.182, 6.322], [10.104, 2.823, 9.717], [6.713, 10.77, 2.32], [7.726, 3.078, 4.7], [4.781, 1.289, 7.097], [8.241, 10.14, 4.003], [7.413, 10.148, 6.171], [4.139, 6.049, 0.906], [5.633, 5.431, 7.378], [0.722, 0.701, 8.131], [4.742, 8.747, 10.64], [0.113, 5.338, 4.92], [6.092, 7.195, 0.749], [9.887, 0.524, 4.798], [9.165, 0.332, 6.984], [0.169, 9.499, 6.424], [5.099, 5.202, 4.922], [10.387, 6.721, 7.196], [0.613, 4.97, 11.022], [6.898, 3.569, 1.047], [2.895, 1.627, 5.823], [8.328, 5.1, 5.931], [5.78, 8.481, 6.429], [3.06, 1.676, 9.695], [9.468, 7.521, 4.642], [2.732, 7.432, 5.233], [2.102, 4.562, 2.398], [6.425, 1.213, 5.479], [3.734, 8.55, 3.313], [9.378, 2.186, 3.299], [8.047, 1.556, 1.506], [5.147, 0.949, 3.449], [3.304, 10.765, 4.133], [8.598, 1.107, 10.337], [3.66, 5.847, 9.799], [6.036, 3.769, 3.249], [3.084, 8.134, 1.157], [6.522, 0.508, 9.429], [6.552, 10.116, 0.024], [2.858, 4.619, 4.554], [1.282, 2.184, 0.849], [4.194, 2.974, 1.142]]}}, "run_times": ["melt and quenches on learned NEPs in LAMMPS, and an anneal on PET-MAD-S 1.6, 6 runs (108 to 111 atoms): 6,498 to 12,771 s each on 4 vCPUs (AMD EPYC).", "r²SCAN+rVV10 relaxation in VASP, 6 runs (108 to 111 atoms): 501 to 1,125 s each on 16 vCPUs (AMD EPYC).", "r²SCAN response to a field in VASP, 4 runs (108 to 111 atoms): 1,721 to 3,663 s each on 16 vCPUs (AMD EPYC).", "r²SCAN+rVV10 force constants in VASP, 3 runs (108 to 111 atoms): 567 to 1,353 s each on 16 vCPUs (AMD EPYC, Intel Xeon).", "r²SCAN+rVV10 elastic constants in VASP, 6 runs (108 to 111 atoms): 876 to 2,805 s each on 16 vCPUs (AMD EPYC, Intel Xeon).", "HSE06 levels in VASP, 4 runs (108 to 111 atoms): 67 to 151 s each on 16 vCPUs (AMD EPYC, Intel Xeon).", "r²SCAN optical spectrum in VASP, 4 runs (108 to 111 atoms): 343 to 633 s each on 16 vCPUs (AMD EPYC).", "r²SCAN+rVV10 force constants in VASP, with no result: 398 s on 16 vCPUs (AMD EPYC)."]}